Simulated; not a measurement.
{"formula": "MgMn3Te4", "space_group": "P-4m2", "property": "magnetic ground state among collinear orders", "method": {"name": "r²SCAN+rVV10", "program": "dft", "known_error": "On insulators without a U in our tests, it told rightly whether a magnet has a net moment or is an antiferromagnet in 124 of 135, missed measured ordered moments by 0.4 μB on average, and gave an order to 9 of 22 that really have none. Its competing phases and elements may have used one too. Put on one zero, their energies agreed within 0.13 meV per atom in nine of ten, but about one magnetic run in fifty ended in another state."}, "notes": ["The moments are spins alone, and a site's is that within a sphere whose radius is about 0.4 of its atom's shortest bond.", "A label such as Mn1 counts that element's sites, in the structure's order.", "The values with spin–orbit coupling rest on a further run, with no atom moved and the spins started along c. All the others leave it out.", "Without a U, the gap in r²SCAN+rVV10 of a compound with moments on an open d shell can be several times too narrow.", "With spin–orbit coupling a gap in r²SCAN+rVV10 is usually too narrow, so it needn't be nearer the real one than the gap without."], "caution": "Some of these results are doubtful; see the notes after them.", "values": {"magnetic_order": "antiferromagnetic", "kind_of_order_is_decided_in_this_method": true, "net_moment_μB_per_formula_unit": 0.0, "site_moments_μB": {"Mn1": [4.35, -4.35], "Mn2": [4.35, -4.35]}, "with_spin_orbit": {"sizes_of_spin_moments_μB": {"Mn": 4.34}}, "without_it_on_the_same_k_points": {"sizes_of_spin_moments_μB": {"Mn": 4.35}}, "list_of_orders": [{"order": "the ground state's order (spins opposed in half of the Mn1–Mn2 pairs at 4.48 Å, all of the Mn2–Mn2 pairs at 6.30 Å, none at 6.37 Å and all at 6.40 Å)", "energy_meV_per_magnetic_atom": -85}, {"order": "spins opposed in half of the Mn1–Mn2 pairs at 4.48 Å, all of the Mn2–Mn2 pairs at 6.30 Å, none at 6.37 Å and none at 6.40 Å", "energy_meV_per_magnetic_atom": -84}, {"order": "spins opposed in half of the Mn1–Mn2 pairs at 4.48 Å, none of the Mn2–Mn2 pairs at 6.30 Å, none at 6.37 Å and all at 6.40 Å", "energy_meV_per_magnetic_atom": -84}, {"order": "spins opposed in all of the Mn1–Mn2 pairs at 4.48 Å, none of the Mn2–Mn2 pairs at 6.30 Å, none at 6.37 Å and all at 6.40 Å", "energy_meV_per_magnetic_atom": -67}, {"order": "parallel spins", "energy_meV_per_magnetic_atom": 0}]}, "structure": {"cell": {"a": 4.462, "c": 12.656}, "sites": [["Mg", "1a", 0, 0, 0], ["Mn", "1d", 0, 0, 0.5], ["Mn", "2f", 0.5, 0.5, 0.2537], ["Te", "2g", 0, 0.5, 0.1307], ["Te", "2g", 0, 0.5, 0.6231]], "relaxed_in": "r²SCAN+rVV10", "starting_structure": "a calculated one from the Alexandria database"}, "ground_state": {"method": "r²SCAN+rVV10", "program": "dft", "energy_above_hull_meV_per_atom": 25}, "notes_on_the_results": {"notes": ["By their coarse meshes of k-points, the list's energies can be several meV off.", "Spins are opposed in half of the Mn1–Mn2 pairs at 4.44 Å and in all of the Mn1–Mn1 pairs at 4.46 Å. The spins form (112) layers 1.4 Å apart, two up and two down.", "This is the lowest state found from ten collinear starts. The list's distances and energies, per Mn, are from rougher runs with fewer k-points, on the structure relaxed from parallel spins. With the two compared states relaxed and with the full k-points, this state lies 91 meV per Mn below parallel spins. The list leaves out further states, from −82 up."]}}